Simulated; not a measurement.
{"formula": "Rb2NiF4", "space_group": "I4/mmm", "property": "band gap", "method": {"name": "HSE06, without phonons or spin–orbit coupling", "program": "dft", "known_error": "In our tests on 44 magnetic insulators of 3d metals, HSE06 missed the measured gap, mostly an edge of absorption, by 0.7 eV on average, and was usually too wide."}, "notes": ["Whether the gap is direct is judged in the zone of the magnetic cell, which is twice as large as the crystal's primitive cell and folds its bands.", "Excitations within a partly filled d shell can absorb light far below this gap.", "The remaining notes are on the crystal's structure and ground state.", "r²SCAN+U can choose the wrong magnetic order, or give one to a crystal that really has none."], "structure": {"cell": {"a": 4.09, "c": 13.699}, "sites": [["Rb", "4e", 0, 0, 0.3535], ["Ni", "2a", 0, 0, 0], ["F", "4c", 0, 0.5, 0], ["F", "4e", 0, 0, 0.1462]], "relaxed_in": "r²SCAN+U (U = 2.4 eV on Ni)", "starting_structure": "a calculated one from the Materials Project"}, "values": {"band_gap_eV": 6.24, "gap_type": "indirect", "least_direct_gap_eV": 6.29, "sizes_of_the_largest_moments_within_atomic_spheres_μB": {"Ni": 1.75}}, "ground_state": {"method": "r²SCAN+U", "program": "dft", "energy_above_hull_meV_per_atom": 0, "band_gap_eV": 5.13, "magnetic_order": "antiferromagnetic"}, "run_times": {"this_property": ["HSE06 single point with band energies (14 atoms, 36 k-points, bands at 4 k-points, spin-polarised): 34 s on 16 vCPUs (AMD EPYC)."]}}